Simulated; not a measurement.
{"formula": "Bi4SiTe7", "space_group": "P-3m1", "property": "orbital make-up of the electronic states", "method": {"name": "r²SCAN+rVV10, with Löwdin's projections of the states", "program": "our DFT code", "known_error": "In our tests on 61 crystals, our DFT code and VASP agreed within 0.05 eV on a centre and 1 point on a share nine times in ten, but another choice of orbitals often changes a share by 10 to 60% of itself, and typically moves a centre by 0.1 eV, or by 0.3 for an early metal's d and 0.7 for a metal's p."}, "notes": ["Our DFT code projects the states on free atoms' orbitals, made orthogonal by Löwdin's method, and our own script averages over energy, so counts and shares are approximate.", "A shell's centre is the mean energy of the middle 80% of its filled states, over all its element's atoms, and its marks are the means around their 10% and 90% points. Its count includes its share of the bonds, so a formally empty shell has one too.", "Energies are from the valence-band top, and states are counted down to −17 eV. A shell may have gaps between its marks, so its centre is a mean and needn't be a level. Weight in a distant band can pull a mark far out, and the centre too.", "The shares of the highest filled and the lowest empty state are means over any states that are degenerate with them. Those within 0.3 eV can differ, since a flatter band nearby can outweigh that state.", "The rest of the states lies in shells that aren't named, such as most elements' outer s, or in no orbital, as between the atoms.", "These states are calculated without spin–orbit coupling, which would split Bi 6p and Te 5p, and could mix or swap the make-up of the band edges.", "The remaining notes are on the crystal's structure and ground state.", "Without spin–orbit coupling, the gap in r²SCAN+rVV10 of a compound of Pb, Bi or Po can be far wider than the real one, as it is in PbTe and Bi₂Te₃.", "With spin–orbit coupling a gap in r²SCAN+rVV10 is usually too narrow, so it needn't be nearer the real one than the gap without."], "values": {"filled_shells": {"Bi 6s": {"electrons_per_atom": 2.0, "centre_eV": -10.95, "lower_mark_eV": -13.0, "upper_mark_eV": -4.9}, "Bi 6p": {"electrons_per_atom": 2.6, "centre_eV": null, "lower_mark_eV": null, "upper_mark_eV": -1.8}, "Si 3p": {"electrons_per_atom": 2.2, "centre_eV": null, "lower_mark_eV": null, "upper_mark_eV": -1.7}, "Te 5s": {"electrons_per_atom": 1.9, "centre_eV": -10.95, "lower_mark_eV": -12.7, "upper_mark_eV": -7.4}, "Te 5p": {"electrons_per_atom": 4.3, "centre_eV": -2.47, "lower_mark_eV": -5.4, "upper_mark_eV": -0.7}}, "shares_within_0.3_eV_of_the_valence_band_top_percent": {"Te 5p": 72, "Bi 6p": 5, "Bi 6s": 3, "Te 5s": 1, "the rest": 18}, "shares_within_0.3_eV_of_the_conduction_band_bottom_percent": {"Bi 6p": 47, "Si 3p": 21, "Te 5p": 20, "Te 5s": 7, "Bi 6s": 1, "the rest": 4}, "shares_of_the_highest_filled_state_percent": {"Te 5p": 80, "Bi 6s": 12, "Te 5s": 1, "the rest": 7}, "shares_of_the_lowest_empty_state_percent": {"Bi 6p": 38, "Si 3p": 33, "Te 5s": 21, "Te 5p": 3, "the rest": 4}}, "structure": {"cell": {"a": 4.336, "c": 24.426}, "sites": [["Bi", "2d", "1/3", "2/3", 0.1502], ["Bi", "2d", "1/3", "2/3", 0.4154], ["Si", "1a", 0, 0, 0], ["Te", "1b", 0, 0, 0.5], ["Te", "2c", 0, 0, 0.2217], ["Te", "2d", "1/3", "2/3", 0.6559], ["Te", "2d", "1/3", "2/3", 0.936]], "relaxed_in": "r²SCAN+rVV10", "starting_structure": "a calculated one from the Alexandria database"}, "ground_state": {"method": "r²SCAN+rVV10", "program": "our DFT code", "energy_above_hull_meV_per_atom": 76, "magnetic_order": "none"}, "notes_on_the_results": {"notes": ["Part of Bi 6p lies far down, among the s bands, which pull its lower mark down to −9.2 eV, and can pull its centre too, which comes out at −3.68 eV, so neither is given as a value.", "Part of Si 3p lies far down, among the s bands, which pull its lower mark down to −10.4 eV, and can pull its centre too, which comes out at −3.88 eV, so neither is given as a value."]}, "run_times": {"this_property": ["Our DFT code, r²SCAN+rVV10 single point with density of states (12 atoms, 192 k-points, 675-point k-mesh for the density of states): 24 s on 16 vCPUs (AMD EPYC)."]}}